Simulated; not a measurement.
{"formula": "TiOs", "space_group": "Pm-3m", "property": "relaxed structure and ground state", "method": {"name": "optB88-vdW", "program": "VASP 6.6.1", "in_general": "The crystal is relaxed with density functional theory in VASP, a plane-wave PAW code, using optB88-vdW, a nonlocal van der Waals functional, with spin. DFT starts from a learned potential's guess (PET-MAD or PET-OMat) where that lies near the starting structure, and from the starting structure too where the guess goes far. A few collinear magnetic orders are tried wherever a moment survives, and the relaxation keeps the starting symmetry unless such an order lowers it. All this is at 0 K, for perfectly ordered crystals, without zero-point energy, spin–orbit coupling or a Hubbard U. VASP gives the energies, forces and stresses, and our own optimiser moves the atoms and the cell, with the stress corrected for the finite cutoff."}, "structure": {"cell": {"a": 3.091}, "sites": [["Ti", "1a", 0, 0, 0], ["Os", "1b", 0.5, 0.5, 0.5]], "relaxed_in": "optB88-vdW", "starting_structure": "a measured one from the Crystallography Open Database", "before_relaxation": {"space_group": "Pm-3m", "cell": {"a": 3.08}, "sites": [["Ti", "1a", 0, 0, 0], ["Os", "1b", 0.5, 0.5, 0.5]]}}, "values": {"volume_Å3_per_atom": 14.77, "density_g_per_cm3": 13.38, "formation_energy_eV_per_atom": -0.753, "band_gap_eV": 0.0, "magnetic_order": "none"}, "measured": ["Measured at an unlisted temperature: a = 3.080 Å (Russian Metallurgy, page 147, 1971; COD 1537945). The relaxed volume is 1.1% larger."], "notes_on_the_results": {"notes": ["Relaxed TiOs: space group Pm-3m, 2 atoms in the primitive cell, 14.77 Å³ per atom, 13.38 g/cm³", "Neighbours: Ti has 8 Os at 2.68 Å and 6 Ti at 3.09 Å. Os has 8 Ti at 2.68 Å and 6 Os at 3.09 Å.", "Formation energy: −0.753 eV per atom, from hcp Ti (space group P6_3/mmc) and hcp Os (space group P6_3/mmc).", "Magnetism: no moments. No lower state came from starting with parallel spins.", "Band gap (optB88-vdW): none, so it is a metal. Its electrons could fill whole bands, but these overlap the next by at least 1.55 eV. The density of states at the Fermi level, averaged over about 0.1 eV, is 0.21 per eV per atom."]}, "run_times": {"this_calculation": ["VASP, optB88-vdW single point, 3 runs (2 atoms, light settings): from 10 s (1,372 k-points) to 30 s (1,372 k-points, spin-polarised) on 16 vCPUs, summing to 56 s.", "The learned potential PET-OMat, finite-difference Hessian to precondition DFT's relaxation, 2 runs (2 atoms): 9 to 11 s each on 4 vCPUs (Intel Xeon).", "VASP, optB88-vdW relaxation, 2 runs (2 atoms, 3 steps): 44 s (1,458 k-points) and 62 s (3,456 k-points) on 16 vCPUs.", "VASP, optB88-vdW single point with band energies (2 atoms, 1,458 k-points, bands at 140 k-points): 30 s on 16 vCPUs (Intel Xeon).", "Together these used 53 vCPU-minutes."]}}